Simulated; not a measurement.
{"formula": "CaAu2Ge", "space_group": "Pnma", "property": "electric field gradients and quadrupole couplings", "method": {"name": "r²SCAN", "program": "dft", "known_error": "These runs use's own PAW data, which differ from the ground state's."}, "notes": ["The gradients are for atoms at rest. Vzz is the tensor's principal value of largest size. A coupling is the size of eQVzz/h, for the isotope's tabulated quadrupole moment Q (Stone, IAEA, INDC(NDS)-0833, 2021). A site's number counts its element's sites in the structure's order.", "Spin–orbit coupling is left out, which can move the gradients at and beside Au. In our tests it moved some heavy elements' by next to nothing, and Bi's in Bi₂Se₃ by over half."], "caution": "Some of these results are doubtful; see the notes after them.", "values": {"sites": {"Ca": {"Vzz_1e21_V_per_m2": 1.16, "asymmetry": 0.26, "isotope": "43Ca", "quadrupole_coupling_size_MHz": 1.15, "highest_NQR_line_MHz": 0.244}, "Au1": {"Vzz_1e21_V_per_m2": 11.8, "asymmetry": 0.09, "Vzz_axis": "towards a neighbouring Ge", "isotope": "197Au", "quadrupole_coupling_size_MHz": 157, "highest_NQR_line_MHz": 78.4}, "Au2": {"Vzz_1e21_V_per_m2": 13.6, "asymmetry": 0.95, "Vzz_axis": "along b", "isotope": "197Au", "quadrupole_coupling_size_MHz": 180, "highest_NQR_line_MHz": 102}, "Ge": {"Vzz_1e21_V_per_m2": 5.7, "asymmetry": 0.71, "isotope": "73Ge", "quadrupole_coupling_size_MHz": 27.0, "highest_NQR_line_MHz": 4.32}}}, "structure": {"cell": {"a": 6.921, "b": 4.505, "c": 10.356}, "sites": [["Ca", "4c", 0.2357, 0.25, 0.1627], ["Au", "4c", 0.2982, 0.25, 0.4572], ["Au", "4c", 0.4634, 0.25, 0.8839], ["Ge", "4c", 0.0838, 0.25, 0.8543]], "relaxed_in": "r²SCAN", "starting_structure": "a calculated one from the Alexandria database"}, "ground_state": {"method": "r²SCAN", "program": "dft", "energy_above_hull_meV_per_atom": 37, "magnetic_order": "none"}, "notes_on_the_results": {"notes": ["By Löwdin's projections in the DFT code, Au1's d orbitals hold 9.62 electrons, and dxy + dx²−y² − (dxz + dyz)/2 − dz² is −0.03, with z along the axis of Vzz; Au2's d orbitals hold 9.66 electrons, and dxy + dx²−y² − (dxz + dyz)/2 − dz² is −0.05, with z along the axis of Vzz. These counts move charge from anions to cations, so they compare only between sites with like neighbours, and to about 0.03 electron. A positive imbalance makes Vzz more positive, but uneven p orbitals, which aren't counted, often outweigh it.", "The gradient at Au1 and Au2 is less sure than the known error says. Those of linear gold(I) were 11 to 38% too small, and those of square-planar gold(III) up to 1.9 mm/s off, most of all where the measured one is near zero.", "At Ca and Ge, a coarser mesh of k-points may change the gradient by up to a quarter, or by 0.04 × 10²¹ V/m² where it is small.", "Where the asymmetry is near 1, Vzz's sign and axis say little."]}, "run_times": {"this_property": ["r²SCAN single point with electric field gradients (16 atoms, 600 k-points): 2.4 min on 4 vCPUs (Intel Xeon).", "r²SCAN single point with electric field gradients on a coarser k-mesh as a check (16 atoms, 288 k-points): 1.7 min on 4 vCPUs (Intel Xeon).", "r²SCAN single point (16 atoms, 288 k-points): 58 s on 16 vCPUs (Intel Xeon).", "Together these used 32 vCPU-minutes."]}}